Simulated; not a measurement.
{"formula": "PaO2Br", "space_group": "Cmcm", "property": "refractive index and optical absorption", "method": {"name": "r²SCAN+rVV10 by independent particles, moved to HSE06's gap, without excitons, local fields, phonons or spin–orbit coupling", "program": "dft", "known_error": "In our tests on 54 crystals with direct gaps over 1.2 eV, it missed the refractive index measured below the gap by 3% on average, while Abbe numbers were about a quarter too high, and absorption near the edge was often only half the measured."}, "notes": ["Local fields would lower the index and the absorption most for light polarised perpendicular to its layers. In our tests on four layered semiconductors, that index less the one within the layers was 0.2 to 0.6 too high, so a large birefringence may be half the real one, and a small one many times too small or of the wrong sign. If p, d or f levels of Pa form a band edge, spin–orbit coupling mixes them, which can brighten a weak or forbidden transition, though not one that parity forbids, and can shrink the spread between polarisations. r²SCAN+rVV10 misplaces the f levels of Pa, so the transitions from or to them are unreliable.", "The onsets share the error of HSE06's gap. In our three tests on gaps that end in an empty f level, HSE06 without spin–orbit coupling lay 0 to 1.1 eV above the measured optical gap.", "Coordinates of k are in the reciprocal axes of the conventional cell.", "The remaining notes are on the crystal's structure and ground state.", "Few compounds of Pa have been made, so a missing competing phase is likelier than usual.", "Where empty 5f levels set the gap, that in r²SCAN+rVV10 can be far narrower than a hybrid functional's, and we haven't tested it against measurement.", "With spin–orbit coupling a gap in r²SCAN+rVV10 is usually too narrow, so it needn't be nearer the real one than the gap without."], "caution": "Some of these results are doubtful; see the notes after them.", "structure": {"cell": {"a": 4.165, "b": 20.243, "c": 4.037}, "sites": [["Pa", "4c", 0, 0.0783, 0.25], ["O", "4c", 0, 0.5787, 0.25], ["O", "4c", 0, 0.9642, 0.25], ["Br", "4c", 0, 0.8136, 0.25]], "relaxed_in": "r²SCAN+rVV10", "starting_structure": "a guess, made by putting other elements into another crystal's structure, and relaxing or resizing it with learned potentials"}, "values": {"refractive_index_at_long_wavelengths": 2.06, "electronic_permittivity": 4.25, "refractive_index_at_589_nm": 2.13, "refractive_index_at_589_nm_by_polarisation": {"along a": 2.06, "along b": 2.12, "along c": 2.21}, "birefringence_at_long_wavelengths": 0.106, "birefringence_at_589_nm": 0.142, "abbe_number": 20, "onset_of_direct_absorption_at_1_per_μm_eV": 4.03, "onset_above_band_gap_eV": 0.19, "onset_of_direct_absorption_at_10_per_μm_eV": 4.17, "direct_absorption_at_589_nm_per_μm": 0, "efficiency_of_an_ideal_solar_cell_0.5_μm_thick_by_direct_absorption_percent": 0.0}, "ground_state": {"method": "r²SCAN+rVV10", "program": "dft", "energy_above_hull_meV_per_atom": 0, "magnetic_order": "none"}, "notes_on_the_results": {"notes": ["Every transition is moved up by 1.23 eV, which makes the least direct gap 3.89 eV, as in HSE06. The band gap in HSE06 is 3.84 eV, and without phonons nothing is absorbed between the two.", "The transition across r²SCAN+rVV10's least direct gap, at a point near k = (0.25, 0, 0), is weak: its Kane energy 2|p|²/m is 0.03 eV, as a mean over polarisations (0.00 along a, 0.00 along b and 0.08 along c). No transition at that point up to 3.0 eV higher has a mean Kane energy of 1 eV.", "Some polarisation reaches 1 per μm at 3.98 eV, and at 4.39 eV all of them do, a spread of 0.41 eV. By axis, it is first reached at 4.39 eV along a, 4.04 eV along b and 3.98 eV along c.", "Up to 11 eV, the mean ε₂, smoothed by 0.1 eV, has peaks of 3.6 at 4.5 eV, 4.2 at 5.8 eV, 4.2 at 8.4 eV and 4.8 at 9.8 eV.", "Spin–orbit coupling, which is left out, narrows the least direct gap by 0.30 eV, and may move the onsets by as much."]}, "run_times": {"this_property": ["HSE06 single point with band energies (8 atoms, 60 k-points, bands at 5 k-points): 48 s on 16 vCPUs (AMD EPYC).", "r²SCAN+rVV10 single point with independent-particle optics (8 atoms, 100 k-points, 89 bands, k·p interpolation between the k-points): 61 s on 4 vCPUs (Intel Xeon).", "r²SCAN+rVV10 single point with independent-particle optics (8 atoms, 100 k-points, 1 k-point for the optics, 40 empty bands): 24 s on 4 vCPUs (Intel Xeon).", "Together these used 18 vCPU-minutes."]}}